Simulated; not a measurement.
{"subject": "A step of wet etching: the Zn–S bond of Zn(OH)(H₂O)₂–SH, attacked in water by OH⁻, with 3 further water molecules", "context": "The cluster is a free molecule that stands for one site of ZnS, with no lattice to hold it. A metal starts with at most four neighbours here, fewer than it has in many solids, and so may react far more easily than its film. Its levels include its uptake of water, which is taken to be fast, so they aren't like for like with a nonmetal's. It can take up only the case's own few waters, which it shares with any second metal, so it may still have too few. The etchant is met in TMAH, KOH and ammonia baths. Clusters and etchants are crossed systematically, so this needn't be a workable etch, and one step's rate isn't a film's etch rate.", "cluster_smiles": "[OH][Zn:1](<-[OH2])(<-[OH2])[SH:2]", "etchant_smiles": "[OH-:3]", "numbered_atoms": "1 is the centre, 2 leaves it, and 3 or an atom like it attacks. Protons on N, O, S and halogens are free to move, so the names are of the starting forms.", "total_charge": -1, "method": {"search": "A learned potential (OrbMol-v2), with a correction for the solvent that we fitted to DFT, searched at random for the complexes, intermediates and saddles, with protons passing directly or by way of the other molecules. It kept only paths on which the named etchant breaks the named bond, though a water may bind the centre too, and which leave the cluster's other bonds whole. So an attack by another of the molecules, on another bond or on a capping group may be faster. Most of that search ran on a quicker network that we taught to copy the potential, which then refined the lowest. A second search tried more of the waters on each metal, and other ways of sharing them and their protons, at the minima and saddles of the likelier paths, and a third did so again at those that then seemed to decide the barrier. DFT converged those that seemed clearly lower, and ωB97M-V chose among them. B3LYP-D4 binds each of a metal's ligands about 10 kJ/mol more weakly than ωB97M-V. That, and its liking for H₃O⁺, were then allowed for in choosing those forms, the paths and the side wells. All structures are closed shells, so no path by way of radicals, or of the solid's own electrons and holes, was searched.", "structures_and_vibrations": "B3LYP-D4 in PySCF, in a C-PCM continuum of water with SMD's radii (but at least 2 Å for metals), then converged the lowest candidates, followed each saddle downhill to both its ends by relaxations in short steps, and gave the vibrations, by differences of its forces. Its basis is def2-SVP on H to F, and def2-TZVP on heavier atoms without the main groups' f functions, with diffuse functions on N, chalcogens and halogens. Every structure, vibration and energy here is from DFT or beyond. ", "energies": "Final energies are single points by PySCF, in the def2-TZVPD basis with density fitting, in SMD's continuum of water at 25 °C, with SMD18's radii for Br and I and at least 2 Å for each metal. Elements past Kr have def2's scalar-relativistic core potentials, and there is no other relativity, no spin–orbit coupling and no counterpoise correction. The second continuum is C-PCM, with 1.2 times the van der Waals radii (1.32 Å for H, and at least 2.4 Å for metals) and no surface tensions. The values in a vacuum are on the same structures. There most ions with two or more negative charges don't bind their last electrons, which only the basis holds in. CCSD(T) is a composite estimate of its basis limit in a vacuum, with ωB97M-V's solvation energy added: Hartree–Fock in quadruple zeta, MP2's correlation extrapolated from triple and quadruple zeta (both by PySCF), and Psi4's DLPNO-CCSD(T) less its local MP2 in triple zeta, with its normal cut-offs, but for a tight one on pairs and looser ones on triples. The bases are jun-cc-pV(n+d)Z for H, B to F and Al to Cl, cc-pwCVnZ for the d block, and aug-cc-pwCVnZ less its highest diffuse shell for the heavier p block, with core potentials from Cu on. The d block's outer cores and the heavier p block's d shells are correlated, and other cores are frozen. On 14 small reactions of ours, the local approximation was 0.014 eV (0.6% of their mean size) from canonical CCSD(T) on average, and at most 0.04 eV (3%), and bound every complex a little too weakly. ωB97M-V was repeated in def2-QZVPPD, as a check of the basis. Psi4 repeated ωB97M-V as a second code, with PCMSolver's IEF-PCM on the same spheres, in the median of five tilings. It began from PySCF's orbitals in a small basis, and took from PySCF SMD's surface tensions and any core potentials' integrals.", "charges_and_bond_orders": "Charges, Wiberg's bond orders (both in intrinsic atomic orbitals) and frontier levels are ωB97M-V's in SMD. Atoms are numbered by their lines in that point's own structure, and angles are in degrees.", "free_energies": "A free energy adds to each method's energy the zero-point and thermal terms of a rigid rotor and harmonic oscillator, with Grimme's free-rotor entropy for soft modes, at 1 mol/L. Each state is the lowest arrangement that was found for it, with no symmetry number or entropy of conformers, so values are for one bond. Changes of conformer and of hydrogen bonds, the moves of protons away from an intermediate's centre or within the reactants' and products' complexes, and a metal's uptake of water are all taken to be fast.", "barriers_and_rates": "The barrier is the largest rise in free energy along the path, from the separate reactants, their complex, or any intermediate that is reached before that rise's top. B3LYP-D4, with estimated thermal terms, judges which minima off the path are so reached. But where such a minimum seemed deep enough to raise the barrier, and its way in lay within about 30 kJ/mol of that top, ωB97M-V at 25 °C settles it for all methods. Every method's barrier is along the path that is lowest by ωB97M-V, which needn't be its own lowest. Rates are Eyring's, with no tunnelling or recrossing. The continuum is that of pure water at 25 °C at every temperature, which is a rough stand-in for a hot or concentrated bath, and its own entropy is counted in the energy. Bringing molecules together costs a gas's entropy here, so a barrier from the separate reactants probably grows too fast with temperature, by roughly 15 kJ/mol in 100 K, and these rates give no reliable activation energy."}, "known_errors": "These calculations missed their check against measurements, in every method. On 31 measured rates of molecules in water, ωB97M-V's barriers are 13 kJ/mol (17%) off on average, which is over a hundredfold in rate. It orders 49 of 53 clearly different pairs of molecules' rates rightly, but its differences are about as far off as the measured ones are large. Against 19 etch rates of Si, Ge and their compounds, each taken as one site's barrier, it's 27 kJ/mol (30%) off, and orders only 16 of 21 clear pairs rightly, so it doesn't predict selectivities. Its 22 activation energies are 30 kJ/mol (51%) too low on average. No molecule tested an oxidation, fluoride's attack on Si, or any bond of Si or Ge but Si–O, and nothing tested HfO₂, ZrO₂, a low-k film or any III–V compound but AlN. For metals, ωB97M-V's barriers are 15 kJ/mol (29%) too low on average for eight exchanges on dissolved Al and Ga. Against nine etch rates of metals' oxides they are 44 (54%) too low, and order only 8 of 14 clear pairs rightly. Water's own path also runs in such a bath, so a barrier above water's doesn't mean that this etchant slows the step. In our own tests, three new searches in place of the one, with an earlier and less thorough way of following them up, moved 102 barriers by 4 kJ/mol (6%) on average, 13 of them by over 10, and by at most 26. Converging and vibrating the structures again in a triple-zeta basis on every atom moved 21 smaller cases' barriers by 1.2 kJ/mol (1.4%) on average, and by at most 4. The forces leave out the grid's response. Adding it, on a finer grid, moved 34 structures' free energies by 0.3 kJ/mol on average (0.4% of a typical barrier), and by at most 3.", "separate_reactants": {"about": "The zero of every level is the cluster alone at 1 mol/L, and the etchant together with its waters at 1 mol/L, each in the continuum. Its metal has taken up no more water there, so the other levels include any that it then binds.", "cluster": {"centre": "Zn2", "centre's_charge": 1.46, "centre's_neighbours": [{"atoms": "Zn2–S5", "group": "SH, which leaves", "length_ang": 2.273, "bond_order": 0.38, "charge": -0.83, "hydrogen_bonds_accepted": 0}, {"atoms": "Zn2–O1", "group": "OH", "length_ang": 1.907, "bond_order": 0.23, "charge": -1.22, "hydrogen_bonds_accepted": 0, "angle_from_the_leaving_atom": 132}, {"atoms": "Zn2–O3", "group": "OH₂", "length_ang": 2.135, "bond_order": 0.09, "charge": -0.81, "hydrogen_bonds_accepted": 0, "angle_from_the_leaving_atom": 114}, {"atoms": "Zn2–O4", "group": "OH₂", "length_ang": 2.138, "bond_order": 0.09, "charge": -0.81, "hydrogen_bonds_accepted": 0, "angle_from_the_leaving_atom": 108}], "highest_filled_eV": -8.79, "lowest_empty_eV": 0.65}, "etchant_with_its_waters": {"molecules": "OH⁻ + 3 H₂O", "highest_filled_eV": -9.85}}, "mechanism": "hydrolysis, in which the metal's uptake of water isn't counted as a step of its own", "lowest_path_found": [{"point": "the reactants' complex", "molecules": "ZnH₅SO₃⁻ + 4 H₂O", "free_energy_at_25_C_kJ_per_mol": {"ωB97M-V": -29.0, "PBE0-D3(BJ)": -32.7, "r²SCAN-D4": -39.0, "LC-ωPBE-D3(BJ)": -23.6, "ωB97M-V in C-PCM": -55.5}, "energy_without_thermal_terms_by_ωB97M-V_kJ_per_mol": -116.1, "centre": "Zn2", "centre's_charge": 1.46, "centre's_neighbours": [{"atoms": "Zn2–S5", "group": "SH, which leaves", "length_ang": 2.299, "bond_order": 0.35, "charge": -0.85, "hydrogen_bonds_accepted": 0}, {"atoms": "Zn2–O1", "group": "OH", "length_ang": 1.979, "bond_order": 0.18, "charge": -1.04, "hydrogen_bonds_accepted": 2, "angle_from_the_leaving_atom": 120}, {"atoms": "Zn2–O3", "group": "OH₂", "length_ang": 2.177, "bond_order": 0.09, "charge": -0.85, "hydrogen_bonds_accepted": 0, "angle_from_the_leaving_atom": 113}, {"atoms": "Zn2–O6", "group": "OH", "length_ang": 1.972, "bond_order": 0.18, "charge": -1.05, "hydrogen_bonds_accepted": 2, "angle_from_the_leaving_atom": 118}]}, {"point": "saddle 1", "what": "Between the two ends of its descents, Zn2–O4 forms and Zn2–S5 breaks.", "unstable_mode_per_cm": "77i", "that_mode_mostly_changes": ["Zn2–S5"], "free_energy_at_25_C_kJ_per_mol": {"ωB97M-V": 29.9, "PBE0-D3(BJ)": 27.9, "r²SCAN-D4": 22.1, "LC-ωPBE-D3(BJ)": 39.0, "ωB97M-V in C-PCM": 10.3}, "energy_without_thermal_terms_by_ωB97M-V_kJ_per_mol": -55.6, "centre": "Zn2", "centre's_charge": 1.52, "centre's_neighbours": [{"atoms": "Zn2–S5", "group": "SH, which leaves", "length_ang": 3.098, "bond_order": 0.07, "charge": -0.83, "hydrogen_bonds_accepted": 2}, {"atoms": "Zn2–O1", "group": "OH", "length_ang": 1.948, "bond_order": 0.21, "charge": -1.03, "hydrogen_bonds_accepted": 2, "angle_from_the_leaving_atom": 91}, {"atoms": "Zn2–O3", "group": "OH₂", "length_ang": 2.102, "bond_order": 0.12, "charge": -0.83, "hydrogen_bonds_accepted": 0, "angle_from_the_leaving_atom": 68}, {"atoms": "Zn2–O4", "group": "OH₂", "length_ang": 2.186, "bond_order": 0.09, "charge": -0.83, "hydrogen_bonds_accepted": 0, "angle_from_the_leaving_atom": 158}, {"atoms": "Zn2–O6", "group": "OH", "length_ang": 1.93, "bond_order": 0.23, "charge": -1.12, "hydrogen_bonds_accepted": 1, "angle_from_the_leaving_atom": 96}]}, {"point": "the products' complex", "molecules": "ZnH₆O₄ + HS⁻ + 3 H₂O", "free_energy_at_25_C_kJ_per_mol": {"ωB97M-V": 19.1, "PBE0-D3(BJ)": 12.2, "r²SCAN-D4": 8.2, "LC-ωPBE-D3(BJ)": 24.8, "ωB97M-V in C-PCM": -3.7}, "energy_without_thermal_terms_by_ωB97M-V_kJ_per_mol": -62.4, "centre": "Zn2", "centre's_charge": 1.54, "centre's_neighbours": [{"atoms": "Zn2–S5", "group": "SH, which leaves", "length_ang": 4.038, "bond_order": 0, "charge": -0.81, "hydrogen_bonds_accepted": 2}, {"atoms": "Zn2–O1", "group": "OH", "length_ang": 1.931, "bond_order": 0.22, "charge": -1.11, "hydrogen_bonds_accepted": 1}, {"atoms": "Zn2–O3", "group": "OH₂", "length_ang": 2.086, "bond_order": 0.12, "charge": -0.84, "hydrogen_bonds_accepted": 0}, {"atoms": "Zn2–O4", "group": "OH₂", "length_ang": 2.061, "bond_order": 0.13, "charge": -0.87, "hydrogen_bonds_accepted": 0}, {"atoms": "Zn2–O6", "group": "OH", "length_ang": 1.935, "bond_order": 0.23, "charge": -1.12, "hydrogen_bonds_accepted": 1}]}], "barrier": {"at_25_C_kJ_per_mol": {"ωB97M-V": 58.9, "PBE0-D3(BJ)": 60.6, "r²SCAN-D4": 61.1, "LC-ωPBE-D3(BJ)": 62.7, "ωB97M-V in C-PCM": 65.8}, "range_over_the_methods_kJ_per_mol": 6.9, "that_range_as_percent_of_ωB97M-V's_barrier": 12, "by_ωB97M-V_it_runs": "from the reactants' complex to saddle 1", "its_parts_by_ωB97M-V_kJ_per_mol": {"energy_in_a_vacuum": 120.0, "the_continuum": -59.4, "zero_point_energy": -3.2, "thermal_enthalpy": -1.3, "minus_T_times_entropy": 2.9}, "the_same_rise_by_the_structures'_B3LYP-D4_kJ_per_mol": 63.2, "the_same_rise_in_repeats_kJ_per_mol": {"ωB97M-V/def2-QZVPPD": 57.9, "ωB97M-V by Psi4": 58.9}}, "rates": [{"celsius": 25, "barrier_by_ωB97M-V_kJ_per_mol": 58.9, "log10_of_the_rate_per_second_with_1_mol_per_L_of_etchant": {"ωB97M-V": 2.5, "PBE0-D3(BJ)": 2.2, "r²SCAN-D4": 2.1, "LC-ωPBE-D3(BJ)": 1.8, "ωB97M-V in C-PCM": 1.3}}, {"celsius": 80, "barrier_by_ωB97M-V_kJ_per_mol": 59.4, "log10_of_the_rate_per_second_with_1_mol_per_L_of_etchant": {"ωB97M-V": 4.1, "PBE0-D3(BJ)": 3.8, "r²SCAN-D4": 3.8, "LC-ωPBE-D3(BJ)": 3.5, "ωB97M-V in C-PCM": 3.1}}], "net_reaction": {"about": "That bond's reaction with the neutral reagent, between separate molecules in the continuum with no explicit water, each at 1 mol/L but for water, which is pure. Against eight measured equilibria, ωB97M-V's net reactions are 28 kJ/mol (109%) too favourable for the four in which HF replaces a borate's OH, and 6 (47%) off on average for the rest.", "smiles": "O + [OH][Zn](<-[OH2])(<-[OH2])[SH] >> S + [OH][Zn]([OH])(<-[OH2])<-[OH2]", "free_energy_at_25_C_kJ_per_mol": {"ωB97M-V": 48.8, "PBE0-D3(BJ)": 55.0, "r²SCAN-D4": 49.5, "LC-ωPBE-D3(BJ)": 49.7, "CCSD(T)": 47.3, "ωB97M-V in C-PCM": 52.8}, "energy_without_thermal_terms_by_ωB97M-V_kJ_per_mol": 68.8}, "starts_in_the_search": 9754, "series": ["Zn(OH)(H₂O)₂ bound to a chalcogen, in which what changes is the group that leaves", "Zn(OH)(H₂O)₂–SH with each etchant"], "structures_ang": {"the separate cluster": ["O 1.222 1.195 1.432", "Zn 0.555 -0.050 0.150", "O -1.248 -0.610 1.148", "O -0.659 1.051 -1.223", "S 1.553 -1.743 -0.993", "H 2.184 1.270 1.370", "H -1.761 -1.293 0.685", "H -1.098 -0.965 2.040", "H -1.018 1.875 -0.853", "H -0.192 1.317 -2.032", "H 0.461 -2.047 -1.723"], "the reactants' complex": ["O -0.972 0.793 0.893", "Zn -0.741 -1.135 0.515", "O 1.276 -1.144 1.334", "O 0.454 2.048 -1.004", "S -2.107 -2.689 1.517", "O -0.257 -1.405 -1.378", "O -0.831 0.556 -3.044", "O 0.708 1.067 2.888", "O 2.154 -0.248 -1.128", "H -1.898 1.052 0.995", "H 1.798 -0.812 0.563", "H 1.273 -0.399 1.982", "H 0.021 1.691 -1.809", "H -0.090 1.643 -0.270", "H -2.302 -1.979 2.647", "H -0.415 -2.309 -1.682", "H -0.681 -0.235 -2.439", "H -1.786 0.711 -3.029", "H 1.271 1.836 2.715", "H 0.002 1.087 2.169", "H 1.772 0.656 -1.069", "H 1.349 -0.785 -1.366"], "saddle 1": ["O 0.502 -0.070 -1.263", "Zn -0.028 0.525 0.514", "O -0.974 2.397 0.652", "O 1.894 1.457 0.977", "S -3.016 0.352 -0.287", "O -0.179 -0.637 2.048", "O -1.858 -2.404 0.971", "O 2.939 0.864 -1.450", "O 0.109 -2.757 -1.055", "H 2.018 0.456 -1.509", "H -1.835 2.061 0.267", "H -0.630 3.058 0.028", "H 2.473 1.282 0.189", "H 2.324 1.015 1.725", "H -2.688 0.310 -1.594", "H -0.580 -0.167 2.794", "H -1.222 -1.819 1.480", "H -2.370 -1.722 0.476", "H -0.137 0.229 -1.927", "H 3.556 0.118 -1.495", "H -0.589 -2.762 -0.363", "H 0.288 -1.787 -1.179"], "the products' complex": ["O 0.433 2.471 -0.067", "Zn -0.609 0.895 0.329", "O -2.661 1.236 0.181", "O -0.509 -0.260 -1.375", "S -3.514 -1.112 -1.630", "O -0.202 -0.103 1.937", "O 2.918 1.576 0.021", "O 1.381 -2.144 -0.993", "O 2.261 -0.860 1.216", "H 1.028 -3.008 -0.728", "H -3.119 1.227 1.038", "H -3.071 0.484 -0.362", "H -1.412 -0.657 -1.550", "H 0.133 -1.016 -1.279", "H -3.455 -2.045 -0.659", "H -0.799 -0.860 2.026", "H 3.201 1.471 -0.899", "H 1.983 1.954 -0.034", "H 0.327 3.141 0.623", "H 1.757 -1.749 -0.158", "H 1.349 -0.622 1.558", "H 2.578 -0.022 0.803"]}, "run_times": ["search by a learned potential (OrbMol-v2) plus a model of solvation, 7 runs (11 to 22 atoms): 79 to 822 s each on 16 vCPUs (AMD EPYC, Intel Xeon).", "convergence of saddles, with the descents to their ends, by B3LYP-D4 in C-PCM water, in PySCF (22 atoms): 479 s on 8 vCPUs (AMD EPYC).", "relaxation of the lowest candidates by B3LYP-D4 in C-PCM water, in PySCF, 2 runs (22 atoms): 292 to 388 s each on 8 vCPUs (AMD EPYC).", "vibrations by B3LYP-D4 in C-PCM water, in PySCF, 3 runs (22 atoms): 486 to 613 s each on 16 vCPUs (AMD EPYC).", "def2-TZVPD single points in PySCF, in four functionals in SMD water, and in ωB97M-V also in C-PCM and a vacuum, 8 runs (3 to 22 atoms): 17 to 698 s each on 4 vCPUs (AMD EPYC, Intel Xeon).", "relaxation of the lowest candidates by B3LYP-D4 in C-PCM water, in PySCF, 5 runs (3 to 11 atoms): 16 to 191 s each on 4 vCPUs (AMD EPYC).", "vibrations by B3LYP-D4 in C-PCM water, in PySCF, 5 runs (3 to 11 atoms): 7 to 233 s each on 4 vCPUs (AMD EPYC).", "search by a learned potential (OrbMol-v2) plus a model of solvation, 2 runs (3 atoms): 10 to 12 s each on 4 vCPUs (AMD EPYC).", "ωB97M-V/def2-QZVPPD single point in SMD water, in PySCF, 3 runs (22 atoms): 284 to 338 s each on 8 vCPUs (Intel Xeon).", "ωB97M-V/def2-QZVPPD single point in SMD water, in PySCF, 2 runs (11 atoms): 61 to 102 s each on 4 vCPUs (AMD EPYC)."]}